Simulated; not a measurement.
{"material": "amorphous Si₅₉C₄₁ at 2.348 g/cm³", "nominal_atomic_percent": {"C": 41.0, "Si": 59.0}, "how_its_cells_were_made": "Learned potentials (NEPs) cooled 6 melts of about 100 atoms (starting temperature 3300 to 3800 K) at 29 to 130 K/ps, at the stated density. Of several coolings of each, the amorphous one of lowest energy was annealed by the learned potential PET-MAD. The amorphous ones were 5 from the NEP fitted to PBEsol. VASP, in r²SCAN+rVV10 without spin, then relaxed each glass's atoms at 0 K. Springs hindered gas molecules from forming while it was hot. The density is an input. So fast a quench leaves far more dangling bonds than a real film has, and the composition may really crystallise or unmix.", "remarks": ["Some of these results are doubtful; see the notes after them."], "cell": "Number 3 of 5. One cell's values scatter about the glass's.", "atoms_in_the_cell": {"C": 41, "Si": 59}, "structure": {"method": "A learned potential's quench, last relaxed in r²SCAN+rVV10 by our DFT code.", "cubic_cell_side_angstrom": 11.498, "positions_angstrom": {"C": [[10.82, 9.19, 9.16], [2.78, 0.76, 5.54], [9.09, 0.25, 3.32], [10.45, 10.35, 6.09], [8.6, 7.92, 6.98], [11.29, 3.94, 5.62], [3.92, 3.77, 7.81], [1.79, 0.15, 4.83], [8.13, 8.91, 4.27], [5.55, 2.12, 6.34], [11.17, 7.23, 6.82], [8.08, 3.34, 3.43], [4.57, 7.28, 8.8], [10.2, 10.64, 0.47], [1.89, 8.92, 5.42], [10.82, 9.0, 3.29], [5.57, 5.41, 6.08], [8.98, 7.03, 10.11], [8.98, 1.78, 6.11], [3.57, 4.02, 4.56], [1.52, 10.86, 7.69], [4.85, 6.15, 0.55], [1.16, 6.49, 4.21], [3.92, 6.74, 3.44], [4.74, 10.78, 6.15], [8.73, 8.05, 1.65], [6.55, 8.41, 10.98], [3.42, 8.59, 11.17], [0.19, 7.91, 0.48], [9.72, 6.11, 4.22], [7.05, 11.33, 0.53], [6.89, 6.33, 3.24], [6.12, 10.27, 8.9], [1.6, 10.51, 10.99], [2.4, 5.89, 9.57], [5.45, 9.03, 2.07], [2.22, 9.33, 2.44], [8.48, 4.91, 6.22], [2.82, 6.27, 6.5], [9.62, 0.5, 9.06], [5.41, 8.01, 5.72]], "Si": [[6.58, 5.64, 1.41], [3.91, 8.67, 3.09], [9.62, 10.18, 4.29], [4.29, 0.97, 2.81], [10.13, 0.5, 7.07], [7.18, 8.31, 2.77], [7.25, 3.38, 1.83], [6.46, 10.66, 7.06], [7.25, 1.47, 6.96], [5.04, 8.06, 0.46], [9.68, 3.54, 6.43], [10.54, 3.66, 9.06], [3.53, 5.74, 1.83], [0.89, 10.41, 5.97], [8.76, 1.77, 4.18], [0.74, 3.51, 7.13], [8.33, 1.88, 9.26], [0.53, 5.55, 10.02], [4.66, 3.79, 6.07], [7.26, 8.74, 5.94], [4.77, 2.13, 8.19], [1.09, 8.43, 3.73], [1.02, 6.23, 0.79], [3.79, 3.45, 2.9], [8.84, 0.09, 1.45], [9.45, 7.72, 3.42], [4.58, 6.81, 6.94], [4.61, 0.9, 5.19], [1.8, 8.98, 0.61], [9.6, 10.37, 10.09], [11.32, 5.34, 4.53], [2.84, 5.77, 4.64], [2.86, 7.84, 9.49], [4.34, 5.78, 10.13], [1.17, 9.76, 9.2], [3.54, 10.53, 11.05], [1.31, 7.29, 6.1], [6.05, 8.34, 9.17], [5.37, 10.86, 1.33], [5.57, 4.13, 8.94], [2.52, 4.97, 7.84], [9.59, 6.52, 6.19], [10.27, 8.77, 7.29], [2.06, 11.32, 2.87], [7.0, 5.25, 7.34], [7.93, 7.14, 8.55], [3.24, 11.37, 7.24], [11.15, 1.48, 9.84], [0.36, 0.14, 0.35], [8.17, 5.07, 4.21], [7.97, 7.25, 0.1], [7.68, 1.65, 0.17], [0.79, 1.18, 7.84], [10.73, 7.53, 10.15], [5.52, 6.51, 4.49], [4.6, 11.42, 9.17], [7.25, 10.12, 10.54], [10.38, 8.98, 1.42], [4.04, 9.27, 5.28]]}}, "density": {"method": "It's an input.", "g_per_cm3": 2.35}, "pressure": {"method": "The static pressure at that density, in r²SCAN+rVV10 by our DFT code.", "known_error": "It was within 1.5 GPa of VASP's in 19 films. It depends on the quench, and isn't a prediction of a deposited film's stress.", "gpa": -7.7}, "thermal_conductivity": {"method": "Calculated by the harmonic theory of Allen and Feldman, in r²SCAN+rVV10 without spin, by our plane-wave PAW DFT code. That relaxed the cell's atoms again at its volume, to 0.003 eV/Å, and found its force constants by perturbation theory, at 500 eV and the k-point (¼, ¼, ¼). They were interpolated to 4×4×4 wavevectors. The long-ranged forces of the Born charges are left out in this cell, where the filled and empty levels at that k-point, which may be a defect's, lie within 0.5 eV, and the levels there are smeared by 0.05 eV. A mode's diffusivity sums its couplings to the others by the heat flux, and we gave that sum's delta function a Gaussian's standard deviation of 1.5 meV, which is four spacings of the lower half of the modes. The modes have Bose–Einstein statistics, and the structure is frozen at every temperature. Anharmonicity, the long free paths of sound waves, any electrons' heat and a film's interfaces are left out.", "known_error": "It failed its check, and can read far too low. For 17 films of silicon nitride, silicon and carbon at room temperature, it gave a median 0.7 of the measured value, and 0.4 to 1.0 for eight in ten. It told them apart no better than one constant does. Hydrogenated silicon came out at a third of the measured value, and a bulk diamond-like carbon at under a tenth. Three carbon films read 0.8 to 1.5 at room temperature, and 0.4 to 0.9 at 100 K.", "cautions": ["Some of these results are doubtful; see the notes after them."], "at_300_k_w_per_m_k": 0.906, "along_x_y_and_z_at_300_k_w_per_m_k": [0.921, 0.844, 0.953], "by_temperature_w_per_m_k": {"100 K": 0.424, "150 K": 0.629, "200 K": 0.763, "250 K": 0.849, "300 K": 0.906, "400 K": 0.973, "500 K": 1.01, "600 K": 1.03}, "notes_on_the_results": {"cautions": ["In this cell, halving or doubling the Gaussian changes the value at 100 K by 19%."]}}, "notes_on_the_results": {"remarks": ["1 of the 6 melts ended with crystallites or stacked layers, and is left out.", "The cells that count have small voids, as 4% of their volume lies over 2.5 Å from any atom."]}, "run_times": ["r²SCAN+rVV10 relaxation, perturbation theory and Allen–Feldman sums in our DFT code (100 atoms): 618 s on 16 vCPUs (AMD EPYC)."]}